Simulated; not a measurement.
{"formula": "RbTl2NpCl8", "space_group": "P2/m", "property": "plasma frequency and Fermi velocity", "method": {"name": "r²SCAN+rVV10", "program": "The DFT code and BoltzTraP2 26.3.1", "known_error": "In our tests on 28 metals, its plasma frequencies missed the measured ones by 13% in the median and were mostly too high, most of all in the magnets Fe and FeSn, at 1.7 and 2.6 times the measured."}, "notes": ["BoltzTraP2 interpolated the bands from 3290 irreducible k-points. The sums over the Fermi surface are at 300 K, without spin–orbit coupling. The plasma frequency is Drude's, unscreened. All electrons are taken to have one mean free path λ, which isn't calculated. Correlations that make electrons heavier are left out.", "In reality an actinide's 5f bands are much changed by spin–orbit coupling and by correlation, which are left out, so these figures are only a rough guide wherever those bands reach the Fermi level.", "These are the figures of the magnetic order that is given, and can change much with that order.", "The remaining notes are on the crystal's structure and ground state.", "A partly filled 5f shell has several states in r²SCAN, and a calculation can end in one that is up to 0.1 eV per atom above the lowest, with another gap and another ranking of the magnetic orders.", "The ground state's moments on neptunium are the spins alone, without the orbital moments that spin–orbit coupling brings. The real moments on neptunium, and their order, may be quite different, or they may vanish.", "r²SCAN+rVV10 can give a metal moments that are too large, or that the real one lacks, and can choose the wrong order."], "caution": "Some of these results are doubtful; see the notes after them.", "values": {"plasma_frequency_eV": 0.69, "rms_fermi_velocity_1e5_m_per_s": 2.04, "resistivity_times_mean_free_path_1e-16_ohm_m2": 230, "lowest_plasma_frequency_eV": 0.28, "highest_plasma_frequency_eV": 1.02, "resistivity_times_mean_free_path_along_best_axis_1e-16_ohm_m2": 115, "resistivity_times_mean_free_path_along_worst_axis_1e-16_ohm_m2": null, "spin_polarisation_of_current_percent": 99}, "structure": {"cell": {"a": 5.797, "b": 9.474, "c": 7.16, "beta": 109.31}, "sites": [["Rb", "1a", 0, 0, 0], ["Tl", "2l", 0.5, 0.2361, 0.5], ["Np", "1b", 0, 0.5, 0], ["Cl", "2m", 0.5824, 0, 0.2815], ["Cl", "2n", 0.4547, 0.5, 0.2236], ["Cl", "4o", 0.0432, 0.2977, 0.7663]], "relaxed_in": "r²SCAN+rVV10", "starting_structure": "a calculated one from the Alexandria database"}, "ground_state": {"method": "r²SCAN+rVV10", "program": "dft", "energy_above_hull_meV_per_atom": 110, "magnetic_order": "ferromagnetic", "kind_of_order_is_decided_in_this_method": false}, "notes_on_the_results": {"notes": ["The plasma frequency is 1.02 eV along b, 0.55 at 20° from the normal to the ab plane and 0.28 at 20° from a, with a root mean square of 0.69.", "The resistivity times λ is 115 × 10⁻¹⁶ Ω m² along b, 291 at 4° from [101] and 1100 at 17° from [10−1], with a harmonic mean of 230. A product of over 999 isn't given as a value, since it is only rough, and the k-mesh's noise can make it far too low.", "The mean plasma frequency is 0.69 eV for the majority spin and 0.04 eV for the minority spin, which add in squares. In these sums the two spins have 0.13 and 0.00 states per eV and atom. With one relaxation time, the current's spin polarisation is 99%, in favour of the majority spin.", "In this method it has few carriers, whose number rests on a slight overlap of the bands, so these figures are only rough.", "The remaining notes are on the crystal's structure and ground state.", "The crystal's relaxation moved far from the starting structure.", "The crystal's strongest bonds, judged by their lengths, formed layers before its relaxation, and now form a three-dimensional network.", "The magnetic order is undecided, since the lowest states are too close to rank with confidence.", "r²SCAN puts the filled 5f levels of neptunium too high and the empty ones too low, which can close a gap, and then makes its magnetic order unreliable. Such salts are usually insulators, so the real crystal may well have a gap."]}, "run_times": {"this_property": ["r²SCAN+rVV10 single point with band energies, 14 runs (12 atoms, 252 k-points, spin-polarised): from 4.4 min (bands at 72 k-points) to 14 min (bands at 658 k-points) on 16 vCPUs, summing to 2.1 h.", "BoltzTraP2, band interpolation and Boltzmann transport, 4 runs (12 atoms, 6 bands): from 2 s (165 irreducible k-points) to 10 s (1,200 irreducible k-points) on 4 vCPUs (AMD EPYC), summing to 18 s.", "BoltzTraP2, band interpolation and Boltzmann transport (12 atoms, 6 bands, 3,290 irreducible k-points): 29 s on 32 vCPUs (AMD EPYC).", "Together these used 34 vCPU-hours."]}}